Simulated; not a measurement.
{"formula": "Zn13Al3", "space_group": "Amm2", "property": "plasma frequency and Fermi velocity", "method": {"name": "r²SCAN", "program": "The DFT code and BoltzTraP2 26.3.1", "known_error": "In our tests on 28 metals, its plasma frequencies missed the measured ones by 13% in the median and were mostly too high, most of all in the magnets Fe and FeSn, at 1.7 and 2.6 times the measured."}, "notes": ["BoltzTraP2 interpolated the bands from 7378 irreducible k-points. The sums over the Fermi surface are at 300 K, without spin–orbit coupling. The plasma frequency is Drude's, unscreened. All electrons are taken to have one mean free path λ, which isn't calculated. Correlations that make electrons heavier are left out."], "caution": "The crystal's structure or ground state is in some doubt; see the notes after the results.", "structure": {"cell": {"a": 5.438, "b": 9.583, "c": 9.088}, "sites": [["Zn", "2a", 0, 0, 0.0072], ["Zn", "2a", 0, 0, 0.5004], ["Zn", "2b", 0.5, 0, 0.5], ["Zn", "4c", 0.2484, 0, 0.2558], ["Zn", "4d", 0, 0.2492, 0.1651], ["Zn", "4e", 0.5, 0.2503, 0.1658], ["Zn", "8f", 0.2491, 0.2495, 0.4156], ["Al", "2b", 0.5, 0, 0.0082], ["Al", "4c", 0.2494, 0, 0.7518]], "relaxed_in": "r²SCAN", "starting_structure": "a calculated one from the Alexandria database"}, "values": {"plasma_frequency_eV": 8.18, "rms_fermi_velocity_1e5_m_per_s": 12.1, "resistivity_times_mean_free_path_1e-16_ohm_m2": 9.56, "lowest_plasma_frequency_eV": 6.67, "highest_plasma_frequency_eV": 9.74, "resistivity_times_mean_free_path_along_best_axis_1e-16_ohm_m2": 7.41, "resistivity_times_mean_free_path_along_worst_axis_1e-16_ohm_m2": 13.1}, "ground_state": {"method": "r²SCAN", "program": "dft", "energy_above_hull_meV_per_atom": 49, "magnetic_order": "none"}, "notes_on_the_results": {"notes": ["The plasma frequency is 9.74 eV along b, 7.83 along a and 6.67 along c, with a root mean square of 8.18. On their own k-mesh, these sums have 0.26 states per eV and atom at the Fermi level.", "The resistivity times λ is 7.41 × 10⁻¹⁶ Ω m² along b, 9.78 along a and 13.1 along c, with a harmonic mean of 9.56.", "The remaining notes are on the crystal's structure and ground state.", "The crystal's relaxation moved far from the starting structure."]}, "run_times": {"this_property": ["r²SCAN single point with band energies, 15 runs (16 atoms, 180 k-points): from 18 s (bands at 63 k-points) to 2.1 min (bands at 1,844 k-points) on 16 vCPUs (AMD EPYC), summing to 16 min.", "BoltzTraP2, band interpolation and Boltzmann transport, 5 runs (16 atoms): from 14 s (6 bands, 63 irreducible k-points) to 57 s (8 bands, 2,645 irreducible k-points) on 4 vCPUs, summing to 2.3 min.", "BoltzTraP2, band interpolation and Boltzmann transport (16 atoms, 8 bands, 7,378 irreducible k-points): 5.4 min on 32 vCPUs (AMD EPYC).", "Together these used 7.2 vCPU-hours."]}}